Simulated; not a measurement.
{"formula": "PbZrSiO5", "space_group": "C2/c", "property": "refractive index and optical absorption", "method": {"name": "r²SCAN by independent particles, moved to HSE06's gap, without excitons, local fields, phonons or spin–orbit coupling", "program": "dft", "known_error": "In our tests on 54 crystals with direct gaps over 1.2 eV, it missed the refractive index measured below the gap by 3% on average, while Abbe numbers were about a quarter too high, and absorption near the edge was often only half the measured."}, "notes": ["If p, d or f levels of Pb form a band edge, spin–orbit coupling mixes them, which can brighten a weak or forbidden transition, though not one that parity forbids, and can shrink the spread between polarisations.", "The onsets share the error of HSE06's gap. In our tests on 56 compounds of Tl, Pb or Bi, HSE06 without spin–orbit coupling missed the measured gap by 0.5 eV on average, and was usually too wide.", "Coordinates of k are in the reciprocal axes of the conventional cell.", "The remaining notes are on the crystal's structure and ground state.", "The gap in r²SCAN is typically 20 to 30% too narrow, by our tests.", "With spin–orbit coupling a gap in r²SCAN is usually too narrow, so it needn't be nearer the real one than the gap without."], "caution": "Some of these results are doubtful; see the notes after them.", "structure": {"cell": {"a": 6.938, "b": 9.264, "c": 7.525, "beta": 114.3}, "sites": [["Pb", "4e", 0, 0.3271, 0.25], ["Zr", "4a", 0, 0, 0], ["Si", "4e", 0, 0.6833, 0.25], ["O", "4e", 0, 0.0774, 0.25], ["O", "8f", 0.093, 0.2125, 0.6244], ["O", "8f", 0.1852, 0.4215, 0.9005]], "relaxed_in": "r²SCAN", "starting_structure": "a calculated one from the Alexandria database"}, "values": {"refractive_index_at_long_wavelengths": 2.01, "electronic_permittivity": 4.03, "refractive_index_at_589_nm": 2.05, "refractive_index_at_589_nm_by_polarisation": {"at 11° from a": 2.02, "at 14° from c": 2.06, "along b": 2.08}, "birefringence_at_long_wavelengths": 0.056, "birefringence_at_589_nm": 0.059, "abbe_number": 31, "onset_of_direct_absorption_at_1_per_μm_eV": 5.01, "onset_above_band_gap_eV": 0.34, "onset_of_direct_absorption_at_10_per_μm_eV": 5.36, "direct_absorption_at_589_nm_per_μm": 0, "efficiency_of_an_ideal_solar_cell_0.5_μm_thick_by_direct_absorption_percent": 0.0}, "ground_state": {"method": "r²SCAN", "program": "dft", "energy_above_hull_meV_per_atom": 37, "magnetic_order": "none"}, "notes_on_the_results": {"notes": ["Every transition is moved up by 0.79 eV, which makes the least direct gap 4.86 eV, as in HSE06. The band gap in HSE06 is 4.68 eV, and without phonons nothing is absorbed between the two.", "The transition across r²SCAN's least direct gap, at a point near k = (0.29, 0, −0.33), is weak: its Kane energy 2|p|²/m is 0.11 eV, as a mean over polarisations. The first transition at that point whose mean Kane energy is 1 eV or more lies 1.23 eV higher.", "Some polarisation reaches 1 per μm at 4.95 eV, and at 5.16 eV all of them do, a spread of 0.22 eV. The first polarisation lies along b and the last at 9° from c, 90° apart.", "Up to 12 eV, the mean ε₂, smoothed by 0.1 eV, has a peak of 6.8 at 6.7 eV.", "Spin–orbit coupling, which is left out, narrows the least direct gap by 0.37 eV, and may move the onsets by as much."]}, "run_times": {"this_property": ["HSE06 single point with band energies (16 atoms, 24 k-points, bands at 5 k-points): 15 s on 16 vCPUs (Intel Xeon).", "r²SCAN single point with independent-particle optics (16 atoms, 84 k-points, 118 bands, k·p interpolation between the k-points): 67 s on 4 vCPUs (Intel Xeon).", "r²SCAN single point with independent-particle optics (16 atoms, 84 k-points, 1 k-point for the optics, 38 empty bands): 40 s on 4 vCPUs (Intel Xeon).", "Together these used 11 vCPU-minutes."]}}